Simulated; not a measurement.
{"formula": "Na2CuH3", "space_group": "Cmce", "property": "point defect", "of": {"defect": "Cu vacancy"}, "method": {"name": "HSE06 supercell at one k-point, with the atoms held where r²SCAN left them after a search in PBEsol, and corrected for its size", "program": "VASP 6.6.1, with our DFT code for the band gap and the permittivities, and pydefect 0.10.1 for the correction"}, "notes": ["Charges from +1 to −1 were calculated, in a supercell of 96 atoms whose images lie 10.1 Å apart. There, at one mean-value k-point, away from Γ, VASP relaxed eight defect structures with PBEsol, and then, with r²SCAN, the best at each charge that the defect held. A relaxation stops, often at its first step in the second functional, once it is predicted to gain under 4 meV more in the first or 8 meV in the second, and that gain is counted. One that runs out of steps may have up to 50 meV left. The size correction (after Kumagai and Oba) uses a static permittivity of 9.9 to 12.4 by axis.", "Only the nearest neighbours are listed, so longer bonds may be left out.", "The remaining notes are on the crystal's structure and ground state.", "The gap in r²SCAN is typically 20 to 30% too narrow, by our tests."], "caution": "Some of these results are doubtful; see the notes after them.", "structure": {"cell": {"a": 5.058, "b": 9.865, "c": 11.423}, "sites": [["Na", "8f", 0, 0.0472, 0.1527], ["Na", "8f", 0, 0.1508, 0.5708], ["Cu", "8f", 0, 0.2462, 0.3298], ["H", "8e", 0.25, 0.303, 0.25], ["H", "8f", 0, 0.0868, 0.366], ["H", "8f", 0, 0.1553, 0.9456]], "relaxed_in": "r²SCAN", "starting_structure": "a guess, made by putting other elements into another crystal's structure, and relaxing or resizing it with learned potentials"}, "values": {"host_band_gap_eV": 3.65, "stable_charges": null, "transition_levels": [{"charges": "+1/-1", "above_valence_band_eV": null, "below_conduction_band_eV": null}]}, "ground_state": {"method": "r²SCAN", "program": "our DFT code", "energy_above_hull_meV_per_atom": 0, "magnetic_order": "none"}, "notes_on_the_results": {"notes": ["VASP then ran HSE06 on four of the defect's structures and on the perfect cell, with the atoms held. Those are the states that were stable in r²SCAN or might become so, and the hybrid hasn't tested any other charge. The valence-band top is the perfect cell's highest level, moved by r²SCAN's step from its k-point to the true top, and the gap of 3.6 eV is HSE06's by our DFT code.", "The study in r²SCAN has these doubts. At a charge of +1, but for the move of the valence-band top to HSE06's, holes are bound hardly more deeply than in the perfect crystal, if at all, and may lie on the host. So that charge isn't counted. Whether a charge more positive than −1 is stable isn't known, since that turns on an energy that this method can't give. The hybrid ran only on its structures, so a level beside a charge of +1 isn't settled here either.", "As the Fermi level rises through the gap, the defect's charge seems to go from +1 to −1. (+1/−1) isn't settled, and came out 1.03 eV above the valence-band top and 2.62 eV below the conduction-band bottom. It takes more than one electron at once (negative U), and there the charge 0 lies 0.61 eV higher.", "Counting from the valence-band top, the study from r²SCAN's energies, in the same gap, has (+1/−1) at 0.90 eV. Not all of that study's levels are settled.", "At a charge of −1, its 4 nearest H (at first 1.63 to 1.66 Å away) move by up to 0.4 Å outwards. At a charge of +1, one H atom nearby moves 1.2 Å, and then has 1 H at 0.78 Å, while one other H atom moves 0.8 Å.", "At a charge of +1, HSE06 leaves a force of 0.8 eV/Å, net of any in the perfect cell, on an atom, so that state might gain up to some tenths of an eV by relaxing.", "HSE06 often makes so wide a gap too narrow, by a few tenths of an eV or, in the widest, by over 2 eV, so levels may lie further from one edge or both than is given, and one just inside the true gap may be missed.", "The remaining notes are on the crystal's structure and ground state.", "Learned potentials relaxed some other structures of this formula and put them higher, and DFT didn't calculate them, so one may still be lower."], "on_the_method": {"known_error": "This sort of defect wasn't checked systematically, but donors' levels deeper than 0.1 eV were 0.3 eV from measured ones on average, and anion vacancies' 0.5 eV."}}, "run_times": {"this_property": ["Our DFT code, r²SCAN single point (24 atoms, 30 k-points): 9 s on 4 vCPUs (Intel Xeon).", "Our DFT code, HSE06 single point with band energies (24 atoms, 30 k-points, bands at 2 k-points): 54 s on 16 vCPUs (AMD EPYC).", "Our DFT code, r²SCAN single point with band energies (24 atoms, 108 k-points, bands at 4 k-points): 18 s on 4 vCPUs (Intel Xeon).", "Our DFT code, r²SCAN DFPT Γ-point phonons, permittivity and Born charges with their ground state (24 atoms, 81 k-points, further k-points of its own for the field's response): 84 s on 16 vCPUs (Intel Xeon).", "pydefect, finite-size charge corrections, 18 runs: 2 to 4 s each on 4 vCPUs (AMD EPYC), summing to 42 s.", "Its runs, timed or not, include those on the perfect crystal, and the semilocal search for the defect's structures."]}}